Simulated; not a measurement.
{"formula": "C7H6HgI2N2", "space_group": "P2_1/c", "property": "relaxed structure and formation energy", "method": {"name": "r²SCAN+rVV10", "program": "dft", "known_error": "On molecular and organic crystals with hydrogen in our tests, none with a Hubbard U, it put 14 formation energies 0.1 eV per atom below their measured enthalpies, and made volumes 5% too small, on average. Its competing phases and elements may have used any of our builds. Put on one zero, their energies agreed within 0.13 meV per atom in nine of ten, but about one magnetic run in fifty ended in another state."}, "notes": ["The values with spin–orbit coupling rest on a further run, with no atom moved. All the others leave it out.", "The hull is built from a list of measured and predicted phases of these elements, in the same method. Most of those were relaxed by a learned potential and then loosely by DFT, which in a few left the potential's cell as it was.", "The formation energy leaves out zero-point energy, which matters with so much hydrogen, and in our tests those of compounds rich in N–H bonds lay 0.06 to 0.19 eV per atom below their measured enthalpies.", "An organic compound can lie far above the hull and still keep, since its bonds change only over high barriers.", "The groups are judged by their atoms' distances, and leave out bonds to metals.", "A label such as C1 counts that element's sites, in the structure's order.", "Our list of phases has no other structure of this formula, so none was compared.", "The gap in r²SCAN+rVV10 is typically 20 to 30% too narrow, by our tests."], "values": {"formation_energy_eV_per_atom": -0.082, "energy_above_hull_meV_per_atom": 185, "cohesive_energy_eV_per_atom": 4.59, "band_gap_eV": 2.54, "gap_is_direct": false, "least_direct_gap_eV": 2.68, "density_g_per_cm3": 3.61, "volume_Å3_per_atom": 14.63, "magnetic_order": "none", "formation_energy_with_spin_orbit_eV_per_atom": -0.082, "band_gap_with_spin_orbit_eV": 2.55, "least_direct_gap_with_spin_orbit_eV": 2.55, "covalent_groups_of_non_metals_per_formula_unit": {"C7H6N2": 1}, "dimensions_of_bonding": 1, "is_polar": false, "nearest_neighbours_Å": {"N–H": 1.02, "C–H": 1.08, "C–N": 1.32, "Hg–N": 2.32, "Hg–I": 2.67}, "neighbours": {"Hg": "1 N at 2.32 Å and 3 I (1 at 2.67, 1 at 2.76 and 1 at 3.10 Å) [HgNI₃, with angles of 94 to 141°]", "C1": "1 H at 1.08 Å and 2 N at 1.32 and 1.35 Å (N–C–N 112°)", "C2 and C3": "1 N at 1.38 Å and 2 C at 1.39 to 1.41 Å", "C4, C5, C6 and C7": "1 H at 1.08 to 1.09 Å and 2 C at 1.38 to 1.41 Å (C–C–C 117 to 122°)", "N1": "1 H at 1.02 Å and 2 C at 1.35 and 1.38 Å (C–N–C 108°)", "N2": "2 C at 1.32 and 1.38 Å (106° apart) and 1 Hg at 2.32 Å", "H1": "1 N at 1.02 Å, facing 1 I at 2.81 Å (N–H···I 157°)", "H2, H3, H4, H5 and H6": "1 C at 1.08 to 1.09 Å", "I1": "1 Hg at 2.67 Å", "I2": "2 Hg at 2.76 and 3.10 Å (97° apart)"}, "shortest_distances_of_other_pairs_Å": {"Hg–C": 3.3}, "lowest_mixture_of_other_formulas": [{"formula": "NH4I", "space_group": "P4/nmm", "share_of_atoms": 0.5, "formation_energy_eV_per_atom": -0.499, "structure_is_from": "the Materials Project"}, {"formula": "C", "share_of_atoms": 0.389}, {"formula": "HgI", "space_group": "I4/mmm", "share_of_atoms": 0.056, "formation_energy_eV_per_atom": -0.295, "structure_is_from": "the Materials Project"}, {"formula": "N2", "space_group": "P4_2/mnm", "share_of_atoms": 0.028, "formation_energy_eV_per_atom": -0.047, "structure_is_from": "the Materials Project"}, {"formula": "Hg", "share_of_atoms": 0.028}], "energy_above_that_mixture_meV_per_atom": 185}, "structure": {"cell": {"a": 4.401, "b": 13.037, "c": 18.463, "beta": 96.18}, "sites": [["Hg", "4e", 0.0857, 0.1886, 0.3724], ["C", "4e", 0.0503, 0.6554, 0.9565], ["C", "4e", 0.2292, 0.2339, 0.1119], ["C", "4e", 0.2858, 0.2242, 0.0387], ["C", "4e", 0.3735, 0.1725, 0.1667], ["C", "4e", 0.3657, 0.5894, 0.4275], ["C", "4e", 0.423, 0.6002, 0.3544], ["C", "4e", 0.4903, 0.1508, 0.018], ["N", "4e", 0.0144, 0.1892, 0.6124], ["N", "4e", 0.1086, 0.2045, 0.4977], ["H", "4e", 0.0814, 0.6641, 0.8432], ["H", "4e", 0.2144, 0.5954, 0.9714], ["H", "4e", 0.2033, 0.5318, 0.441], ["H", "4e", 0.3046, 0.5504, 0.3137], ["H", "4e", 0.329, 0.1807, 0.2229], ["H", "4e", 0.4651, 0.6423, 0.5384], ["I", "4e", 0.147, 0.6426, 0.6942], ["I", "4e", 0.4702, 0.5418, 0.139]], "relaxed_in": "r²SCAN+rVV10", "before_relaxation": {"source": "a measured one from the Crystallography Open Database", "space_group": "P2_1/c", "cell": {"a": 4.408, "b": 13.356, "c": 18.67, "beta": 97.44}, "sites": [["Hg", "4e", 0.0588, 0.187, 0.3754], ["C", "4e", 0.0467, 0.6528, 0.9557], ["C", "4e", 0.2312, 0.2362, 0.1108], ["C", "4e", 0.2777, 0.2275, 0.0398], ["C", "4e", 0.3708, 0.1748, 0.1638], ["C", "4e", 0.3885, 0.5925, 0.4275], ["C", "4e", 0.4362, 0.6041, 0.3562], ["C", "4e", 0.4697, 0.1537, 0.0177], ["N", "4e", 0.0275, 0.186, 0.6124], ["N", "4e", 0.1011, 0.2015, 0.4984], ["H", "4e", 0.0405, 0.6627, 0.8498], ["H", "4e", 0.1858, 0.6016, 0.9688], ["H", "4e", 0.2583, 0.5421, 0.4393], ["H", "4e", 0.333, 0.5625, 0.3212], ["H", "4e", 0.3352, 0.1813, 0.2116], ["H", "4e", 0.4986, 0.646, 0.5303], ["I", "4e", 0.1295, 0.6476, 0.693], ["I", "4e", 0.4959, 0.5479, 0.1395]]}}, "measured": ["Measured at 295 K: a = 4.408 Å, b = 13.356 Å, c = 18.670 Å and β = 97.44° (Acta Crystallographica E, 2005; COD 2206787). The relaxed volume is 3.4% smaller. In the measured cell, the relaxed fractional coordinates put every atom but H within 0.14 Å of its measured place, and every H within 0.29 Å. A measured place of H is often rough, above all where it was found with X-rays, which hardly see H and put it too near the atom that it is bonded to."], "notes_on_the_results": {"notes": ["DFT reaches this structure both by itself and after a learned potential has taken the relaxation's first steps. No distortion of lower symmetry was looked for, except any that an order of spins or orbitals brings, so the crystal may be unstable against one.", "Through its 1 N and 3 I, Hg shares corners with 2 Hg (Hg–I–Hg 97°). That count leaves out C.", "The strongest bonds, judged by their lengths, form chains, and the shortest contact between those is H–H at 2.70 Å. Between atoms other than H it is C–C at 3.56 Å.", "The formation energy is relative to solid Hg, graphite, N₂ molecules, H₂ molecules and solid I₂.", "No moments survive from a start with parallel spins.", "The band gap is indirect, from the zone-boundary point k = (0.5, 0.5, 0) to Γ. The least direct gap lies at Γ. Here k is in the reciprocal axes of the conventional cell."]}, "run_times": {"relaxation_and_ground_state": ["The learned potential PET-MAD, first guess at the structure, which DFT may not use (72 atoms): 43 s on 4 vCPUs (AMD EPYC).", "r²SCAN+rVV10 single point, 3 runs (72 atoms, 8 k-points): from 11 s to 23 s (spin-polarised) on 16 vCPUs (AMD EPYC), summing to 51 s.", "r²SCAN+rVV10 relaxation, 4 runs (72 atoms): from 31 s (8 k-points, 7 steps) to 51 s (8 k-points, 13 steps) on 16 vCPUs (AMD EPYC), summing to 2.5 min.", "r²SCAN+rVV10 single point with band energies, 2 runs (72 atoms, 10 k-points): 27 s (bands at 20 k-points) and 29 s (bands at 40 k-points) on 16 vCPUs (AMD EPYC).", "r²SCAN+rVV10+SOC single point with band energies (72 atoms, 8 k-points, bands at 13 k-points): 55 s on 16 vCPUs (AMD EPYC).", "Together these used 86 vCPU-minutes."]}}